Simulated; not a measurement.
{"formula": "Y4SbP2", "space_group": "Cmcm", "property": "electric field gradients and quadrupole couplings", "method": {"name": "r²SCAN+rVV10", "program": "dft", "known_error": "These runs use the DFT code's usual PAW data, as the ground state did."}, "notes": ["The gradients are for atoms at rest. Vzz is the tensor's principal value of largest size. A coupling is the size of eQVzz/h, for the isotope's tabulated quadrupole moment Q (Stone, IAEA, INDC(NDS)-0833, 2021). A site's number counts its element's sites in the structure's order.", "Spin–orbit coupling is left out, which can move the gradients at and beside Sb. In our tests it moved some heavy elements' by next to nothing, and Bi's in Bi₂Se₃ by over half.", "The gradients are those of the magnetic state, whose order, uneven filling of the orbitals or slight distortion can give a site a gradient or an asymmetry that the structure's symmetry forbids. Where it makes a site's atoms differ, the largest is given. An NQR line leaves out the hyperfine field of that order, which would split it."], "caution": "Some of these results are doubtful; see the notes after them.", "values": {"sites": {"Y1": {"Vzz_1e21_V_per_m2": 12.3, "asymmetry": 0.04}, "Y2": {"Vzz_1e21_V_per_m2": -5.97, "asymmetry": 0.32}, "Y3": {"Vzz_1e21_V_per_m2": 1.04, "asymmetry": 0.59}, "Sb": {"Vzz_1e21_V_per_m2": -12.1, "asymmetry": 0.76, "Vzz_axis": "along a", "isotope": "121Sb", "quadrupole_coupling_size_MHz": 159, "highest_NQR_line_MHz": 43.9}, "P": {"Vzz_1e21_V_per_m2": -0.96, "asymmetry": 0.18}}}, "structure": {"cell": {"a": 4.079, "b": 13.169, "c": 13.429}, "sites": [["Y", "4a", 0, 0, 0], ["Y", "4c", 0, 0.4381, 0.25], ["Y", "8f", 0, 0.2652, 0.6162], ["Sb", "4c", 0, 0.1088, 0.25], ["P", "8f", 0, 0.3663, 0.06]], "relaxed_in": "r²SCAN+rVV10", "starting_structure": "a calculated one from the Alexandria database"}, "ground_state": {"method": "r²SCAN+rVV10", "program": "dft", "energy_above_hull_meV_per_atom": 21, "magnetic_order": "antiferromagnetic"}, "notes_on_the_results": {"notes": ["By Löwdin's projections in the DFT code, Sb's p orbital along the axis of Vzz holds 1.36 electrons, and the two across it 1.32 each on average. These counts move charge from anions to cations, so they compare only between sites with like neighbours, and to about 0.03 electron. In our tests an imbalance of under 0.2 electron followed the gradient poorly.", "At Y1, Y2, Y3 and P, a coarser mesh of k-points may change the gradient by up to a quarter, or by 0.04 × 10²¹ V/m² where it is small.", "The remaining notes are on the crystal's structure and ground state.", "Only some starts reach its moments, and DFT often gives such a metal moments that the real one lacks, so this one's may not be real."]}, "run_times": {"this_property": ["r²SCAN+rVV10 single point with electric field gradients (28 atoms, 144 k-points, spin-polarised): 2.3 min on 16 vCPUs (Intel Xeon).", "r²SCAN+rVV10 single point with electric field gradients on a coarser k-mesh as a check (28 atoms, 90 k-points, spin-polarised): 93 s on 16 vCPUs (Intel Xeon).", "r²SCAN+rVV10 single point, 2 runs (28 atoms, 120 k-points, spin-polarised): 1.8 to 1.9 min each on 16 vCPUs (AMD EPYC).", "Together these used 2.0 vCPU-hours."]}}